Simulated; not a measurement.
{"formula": "C16H17ClO", "space_group": "P-1", "property": "band gap", "method": {"name": "HSE06, without phonons or spin–orbit coupling, but for the values that name the coupling", "program": "dft", "known_error": "In our tests on crystals of molecules or rare-gas atoms, HSE06's gap was 2 to 4.6 eV narrower than our G₀W₀'s and 3.8 narrower than one measured band gap, though 0.3 above one edge of absorption."}, "notes": ["Coordinates of k are in the reciprocal axes of the conventional cell."], "structure": {"cell": {"a": 5.174, "b": 9.329, "c": 12.633, "alpha": 92.87, "beta": 93.46, "gamma": 92.83}, "sites": [["C", "2i", -0.006, 0.1463, 0.1547], ["C", "2i", 0.0275, 0.8187, 0.6464], ["C", "2i", 0.0592, 0.2884, 0.6524], ["C", "2i", 0.0582, 0.2724, 0.4528], ["C", "2i", 0.0539, 0.7385, 0.2535], ["C", "2i", 0.0569, 0.7619, 0.4469], ["C", "2i", 0.1316, 0.2099, 0.2579], ["C", "2i", 0.1456, 0.1802, 0.0585], ["C", "2i", 0.1941, 0.3728, 0.2519], ["C", "2i", 0.1906, 0.3438, 0.0512], ["C", "2i", 0.2287, 0.385, 0.4494], ["C", "2i", 0.2885, 0.8184, 0.2573], ["C", "2i", 0.291, 0.8442, 0.447], ["C", "2i", 0.3477, 0.4318, 0.3516], ["C", "2i", 0.3319, 0.4027, 0.1526], ["C", "2i", 0.4071, 0.8725, 0.3534], ["H", "2i", 0.0396, 0.3029, 0.8216], ["H", "2i", 0.0385, 0.9699, 0.8402], ["H", "2i", 0.0208, 0.9328, 0.6297], ["H", "2i", 0.0068, 0.4236, 0.2443], ["H", "2i", 0.0004, 0.3908, 0.0443], ["H", "2i", 0.042, 0.1351, 0.9856], ["H", "2i", 0.198, 0.8089, 0.8545], ["H", "2i", 0.232, 0.8012, 0.6686], ["H", "2i", 0.2424, 0.3503, 0.6576], ["H", "2i", 0.2795, 0.4508, 0.5213], ["H", "2i", 0.3177, 0.1586, 0.2694], ["H", "2i", 0.3329, 0.1303, 0.0646], ["H", "2i", 0.3015, 0.3725, 0.984], ["H", "2i", 0.3641, 0.5492, 0.353], ["H", "2i", 0.3902, 0.884, 0.5214], ["H", "2i", 0.4089, 0.067, 0.6452], ["H", "2i", 0.4519, 0.6021, 0.6503], ["O", "2i", 0.4533, 0.5364, 0.8441], ["Cl", "2i", 0.4375, 0.8495, 0.1404]], "relaxed_in": "r²SCAN+rVV10", "starting_structure": "a measured one from the Crystallography Open Database"}, "values": {"band_gap_eV": 4.07, "gap_type": "indirect", "valence_top_at": "zone-boundary point k = (0.5, 0, −0.5)", "conduction_bottom_at": "zone-boundary point k = (0, 0.5, −0.5)", "least_direct_gap_eV": 4.16, "least_direct_gap_at": "zone-boundary point k = (0.5, 0, −0.5)", "band_gap_with_spin_orbit_eV": 4.07}, "ground_state": {"method": "r²SCAN+rVV10", "program": "dft", "energy_above_hull_meV_per_atom": 146, "band_gap_eV": 3.28, "magnetic_order": "none"}, "notes_on_the_results": {"notes": ["Spin–orbit coupling doesn't change the gap in r²SCAN on this structure, and so is taken not to change HSE06's.", "The remaining notes are on the crystal's structure and ground state.", "Its volume ends 9% smaller than in the measured structure from which it began. The calculation leaves out thermal and zero-point expansion."]}, "run_times": {"this_property": ["HSE06 single point with band energies (70 atoms, 12 k-points, bands at 4 k-points): 42 s on 32 vCPUs (Intel Xeon).", "r²SCAN single point, 2 runs (70 atoms): 12 s (16 k-points) and 53 s (72 k-points) on 16 vCPUs (Intel Xeon).", "r²SCAN single point with band energies, 3 runs (70 atoms, 16 k-points): from 16 s (bands at 81 k-points) to 24 s (bands at 29 k-points) on 16 vCPUs, summing to 56 s.", "r²SCAN+SOC single point with band energies (70 atoms, 16 k-points, with a search for the band edges over many further k-points): 15 s on 16 vCPUs (AMD EPYC).", "Together these used 59 vCPU-minutes.", "Of these, the runs added for a study of the band edges with spin–orbit coupling (methods run: r²SCAN, r²SCAN+SOC) used 36 vCPU-minutes.", "A calculation may also rest on runs that weren't added for it."]}}